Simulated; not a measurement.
{"formula": "C12H32Au2Cl8N2O6", "space_group": "P-1", "property": "Mössbauer parameters", "of": {"nucleus": "197Au"}, "method": {"name": "r²SCAN+rVV10", "program": "dft", "known_error": "Those of linear gold(I) were 11 to 38% too small, and those of square-planar gold(III) up to 1.9 mm/s off, most of all where the measured one is near zero."}, "notes": ["Spin–orbit coupling is left out, which can move the gradients at and beside Au. In our tests it moved some heavy elements' by next to nothing, and Bi's in Bi₂Se₃ by over half."], "caution": "The crystal's structure or ground state is in some doubt; see the notes after the results.", "structure": {"cell": {"a": 7.922, "b": 8.387, "c": 11.067, "alpha": 71.86, "beta": 76.39, "gamma": 74.25}, "sites": [["N", "2i", 0.1206, 0.477, 0.2413], ["H", "2i", 0.0612, 0.1626, 0.3734], ["H", "2i", 0.045, 0.5306, 0.3165], ["H", "2i", 0.1034, 0.3211, 0.13], ["H", "2i", 0.0955, 0.5308, 0.8328], ["H", "2i", 0.0916, 0.8454, 0.7175], ["H", "2i", 0.1181, 0.8492, 0.4314], ["H", "2i", 0.14, 0.5801, 0.1634], ["H", "2i", 0.1785, 0.4327, 0.529], ["H", "2i", 0.1865, 0.2564, 0.6306], ["H", "2i", 0.2822, 0.8973, 0.494], ["H", "2i", 0.2799, 0.2731, 0.3581], ["H", "2i", 0.3657, 0.3187, 0.1905], ["H", "2i", 0.4145, 0.7785, 0.3056], ["H", "2i", 0.427, 0.5905, 0.1971], ["H", "2i", 0.4986, 0.6386, 0.4458], ["H", "2i", 0.4616, 0.5887, 0.6934], ["Au", "2i", 0.2728, 0.9502, 0.9302], ["C", "2i", 0.0181, 0.3774, 0.2058], ["C", "2i", 0.0458, 0.7595, 0.6813], ["C", "2i", 0.2346, 0.7934, 0.4804], ["C", "2i", 0.2994, 0.3752, 0.2703], ["C", "2i", 0.3788, 0.6938, 0.4005], ["C", "2i", 0.4074, 0.4879, 0.2857], ["O", "2i", 0.106, 0.3506, 0.5822], ["O", "2i", 0.1867, 0.6783, 0.6007], ["O", "2i", 0.31, 0.5606, 0.3882], ["Cl", "2i", 0.153, 0.9144, 0.1446], ["Cl", "2i", 0.2768, 0.6675, 0.9496], ["Cl", "2i", 0.2875, 0.2258, 0.9131], ["Cl", "2i", 0.3761, 0.9897, 0.7117]], "relaxed_in": "r²SCAN+rVV10", "starting_structure": "a measured one from the Crystallography Open Database"}, "values": {"sites": {"Au": {"isomer_shift_mm_per_s": null, "quadrupole_splitting_mm_per_s": 0.11, "Vzz_1e21_V_per_m2": 1.01, "asymmetry": 0.55, "Vzz_axis": "towards a neighbouring Cl"}}}, "ground_state": {"method": "r²SCAN+rVV10", "program": "dft", "energy_above_hull_meV_per_atom": 180, "magnetic_order": "none"}, "notes_on_the_results": {"notes": ["The parameters are for atoms at rest. Velocities are for the γ ray of 77.3 keV. The splitting has the sign of eQVzz, for the ground level's tabulated quadrupole moment Q of +547 mb (Stone, IAEA, INDC(NDS)-0833, 2021).", "At Au the isomer shift comes out as +0.48 mm/s.", "By Löwdin's projections in the DFT code, Au's d orbitals hold 9.23 electrons, and dxy + dx²−y² − (dxz + dyz)/2 − dz² is +0.29, with z along the axis of Vzz. These counts move charge from anions to cations, so they compare only between sites with like neighbours, and to about 0.03 electron. A positive imbalance makes Vzz more positive, but uneven p orbitals, which aren't counted, often outweigh it.", "The isomer shift is against a source in Pt, from the density at the nucleus by a straight line that is fitted to the measured shifts of 12 sites. It misses those by nearly a fifth of their range, so the shift isn't given as a value.", "The remaining notes are on the crystal's structure and ground state.", "In our tests on crystals of molecules, so narrow a gap in r²SCAN+rVV10 was typically 25 to 40% narrower than HSE06's."]}, "run_times": {"this_property": ["r²SCAN+rVV10 single point with electric field gradients (62 atoms, 60 k-points): 2.6 min on 4 vCPUs (Intel Xeon).", "r²SCAN+rVV10 single point (62 atoms, 60 k-points): 38 s on 16 vCPUs (AMD EPYC).", "Together these used 20 vCPU-minutes."]}}